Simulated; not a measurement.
{"formula": "CsLiNpBr6", "space_group": "P-31c", "property": "Mössbauer parameters", "of": {"nucleus": "237Np"}, "method": {"name": "r²SCAN", "program": "dft", "known_error": "In our tests its isomer shifts missed 6 measured ones by 6 mm/s on average, of a range of 92."}, "notes": ["The parameters are for atoms at rest. They are calculated with harder PAW data than usual. Velocities are for the γ ray of 59.54 keV. They are calculated without the U, on the structure and in the magnetic order that r²SCAN+U gave. The coupling is eQVzz, for the ground level's tabulated quadrupole moment Q of +3886 mb (Stone, IAEA, INDC(NDS)-0833, 2021).", "The isomer shift is against NpAl₂, from the density at the nucleus by a straight line that is fitted to the measured shifts of 6 sites. So few sites, of which only one is in a metal, make the known error itself unsure. The one of Np(VI) was missed by 16 mm/s when it was left out of the fit. We haven't compared this nucleus's calculated couplings with measured ones.", "Spin–orbit coupling is left out, which can move the gradients at and beside Np. In our tests it moved some heavy elements' by next to nothing, and Bi's in Bi₂Se₃ by over half.", "The gradients are those of the magnetic state, whose order, uneven filling of the orbitals or slight distortion can give a site a gradient or an asymmetry that the structure's symmetry forbids.", "The remaining notes are on the crystal's structure and ground state.", "The ground state's moments on neptunium are the spins alone, without the orbital moments that spin–orbit coupling brings. The real moments on neptunium, and their order, may be quite different, or they may vanish.", "With spin–orbit coupling a gap in r²SCAN+U is usually too narrow, so it needn't be nearer the real one than the gap without.", "r²SCAN+U can choose the wrong magnetic order, or give one to a crystal that really has none."], "caution": "The crystal's structure or ground state is in some doubt; see the notes after the results.", "structure": {"cell": {"a": 7.124, "c": 16.564}, "sites": [["Cs", "2b", 0, 0, 0], ["Li", "2c", "1/3", "2/3", 0.25], ["Np", "2d", "2/3", "1/3", 0.25], ["Br", "12i", -0.0005, 0.3632, 0.6542]], "relaxed_in": "r²SCAN+U (U = 1 eV on Np)", "starting_structure": "a calculated one from the Alexandria database"}, "values": {"sites": {"Np": {"isomer_shift_mm_per_s": -2, "quadrupole_coupling_mm_per_s": null}}}, "ground_state": {"method": "r²SCAN+U", "program": "dft", "energy_above_hull_meV_per_atom": 30, "magnetic_order": "ferromagnetic", "kind_of_order_is_decided_in_this_method": false}, "notes_on_the_results": {"notes": ["At Np the calculation gives a quadrupole coupling eQVzz of +0.62 mm/s, from Vzz = +0.32 along c and η = 0, with Vzz in 10²¹ V/m².", "No quadrupole coupling is given as a value, since the f shell may be partly filled, and this calculation can't be relied on for which of its orbitals are filled.", "No hyperfine field is given, since at Np it usually comes mostly from the 5f electrons' orbital moment, which needs spin–orbit coupling.", "The remaining notes are on the crystal's structure and ground state.", "The magnetic order is undecided, since the lowest states are too close to rank with confidence. The spins lie 7.1 Å or more apart and hardly couple, so they would be paramagnetic at all but the lowest temperatures.", "The electrons with a U may settle in several states, and this is the lowest that a search found in this cell."]}, "run_times": {"this_property": ["r²SCAN single point (18 atoms, 32 k-points, spin-polarised): 1.9 min on 4 vCPUs (Intel Xeon).", "r²SCAN single point (18 atoms, 75 k-points, spin-polarised): 52 s on 16 vCPUs (Intel Xeon).", "r²SCAN single point with electric field gradients (18 atoms, 75 k-points, spin-polarised, 800 eV cutoff): 2.2 min on 16 vCPUs (Intel Xeon).", "Together these used 56 vCPU-minutes."]}}